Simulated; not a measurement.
{"formula": "LaTiO3", "space_group": "Pm-3m", "property": "Raman spectrum", "method": {"name": "harmonic modes at Γ, from force constants by displacements in r²SCAN+U", "program": "The DFT code, with our own scripts for the modes and their symmetries", "known_error": "In our tests on 8 metals, half of 23 measured Raman lines were met within 2.1%, but three were 13 to 15% off."}, "notes": ["Scattering by magnons is left out.", "The k-points can move a metal's low modes far: in our tests a denser mesh raised one by half in one metal, and made a large imaginary one real in another.", "The remaining notes are on the crystal's structure and ground state.", "A real form can lie above another if it is made at high pressure or temperature. DFT can also misrank two forms, as r²SCAN puts rutile above anatase, and hcp Co above bcc.", "r²SCAN+U can choose the wrong magnetic order, or give one to a crystal that really has none.", "A U can give moments to a compound with one d electron that really has none, as it does the metal SrVO₃, and VO₂, whose ions really pair."], "caution": "Some of these results are doubtful; see the notes after them.", "values": {"lines_allowed_by_symmetry": 0, "strongest_line_cm-1": null, "strongest_line_percent_of_area": null, "strongest_line_efficiency_1e-9_per_cm_per_sr": 0, "total_efficiency_1e-9_per_cm_per_sr": 0, "lines": [], "optical_modes_by_where_symmetry_allows_them": {"infrared": "3T1u", "neither Raman nor infrared": "T2u"}}, "structure": {"cell": {"a": 3.946}, "sites": [["La", "1a", 0, 0, 0], ["Ti", "1b", 0.5, 0.5, 0.5], ["O", "3c", 0, 0.5, 0.5]], "relaxed_in": "r²SCAN+U (U = 1.4 eV on Ti)", "starting_structure": "a calculated one from the Materials Project"}, "ground_state": {"method": "r²SCAN+U", "program": "dft", "energy_above_hull_meV_per_atom": 107, "magnetic_order": "ferromagnetic", "kind_of_order_is_decided_in_this_method": false}, "notes_on_the_results": {"notes": ["There is no first-order Raman line. Weaker scattering by pairs of phonons isn't calculated.", "Its harmonic spectrum, by frozen waves, isn't settled, since shifts of the atoms by about 0.003 Å changed the energy or the moments by more than harmonic forces allow. So its stability isn't known, and the same may have spoilt the numbers here.", "The remaining notes are on the crystal's structure and ground state.", "The crystal lies 107 meV per atom above another structure of this formula, a measured one (COD 1532652) in space group Pnma.", "The magnetic order is undecided, since the lowest states are too close to rank with confidence.", "The crystal comes out as a metal with its U, which suits insulators: a U favours moments, and an order of charges or orbitals that would open a gap can be missed."]}, "run_times": {"this_property": ["r²SCAN+U finite-difference Γ-point phonons with their ground state (5 atoms, 1,458 k-points, spin-polarised): 54 s on 16 vCPUs (AMD EPYC)."]}}